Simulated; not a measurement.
{"formula": "Ba4SbAsCl2", "space_group": "P2/m", "property": "relaxed structure and formation energy", "method": {"name": "r²SCAN+rVV10", "program": "dft"}, "notes": ["A learned potential took the relaxation's first steps, and DFT finished it. No distortion of lower symmetry was looked for, except any that an order of spins or orbitals brings, so the crystal may be unstable against one.", "The values with spin–orbit coupling rest on a further run, with no atom moved. All the others leave it out.", "The hull is built from a list of measured and predicted phases of these elements, in the same method. Most of those were relaxed by a learned potential and then loosely by DFT, which in a few left the potential's cell as it was.", "A label such as Ba1 counts that element's sites, in the structure's order.", "The formation energy is relative to bcc Ba, rhombohedral Sb, grey As and Cl₂ molecules.", "Our list of phases has no other structure of this formula, so none was compared.", "Without spin–orbit coupling, a narrow gap in r²SCAN+rVV10 of a compound of Sb, Te, Hg or Tl can be too wide as well as too narrow."], "structure": {"cell": {"a": 7.88, "b": 4.846, "c": 8.414, "beta": 110.88}, "sites": [["Ba", "2m", 0.2384, 0, 0.738], ["Ba", "2n", 0.242, 0.5, 0.2573], ["Sb", "1a", 0, 0, 0], ["As", "1f", 0, 0.5, 0.5], ["Cl", "1e", 0.5, 0.5, 0], ["Cl", "1g", 0.5, 0, 0.5]], "relaxed_in": "r²SCAN+rVV10", "before_relaxation": {"source": "a calculated one from the Alexandria database", "space_group": "P2/m", "cell": {"a": 8.219, "b": 4.843, "c": 8.499, "beta": 110.2}, "sites": [["Ba", "2m", 0.2309, 0, 0.7359], ["Ba", "2n", 0.2354, 0.5, 0.2582], ["Sb", "1a", 0, 0, 0], ["As", "1f", 0, 0.5, 0.5], ["Cl", "1e", 0.5, 0.5, 0], ["Cl", "1g", 0.5, 0, 0.5]]}}, "values": {"formation_energy_eV_per_atom": -1.971, "energy_above_hull_meV_per_atom": 47, "cohesive_energy_eV_per_atom": 4.14, "band_gap_eV": 1.01, "gap_is_direct": true, "least_direct_gap_eV": 1.01, "density_g_per_cm3": 4.52, "volume_Å3_per_atom": 37.52, "magnetic_order": "none", "formation_energy_with_spin_orbit_eV_per_atom": -1.972, "band_gap_with_spin_orbit_eV": 0.93, "least_direct_gap_with_spin_orbit_eV": 0.93, "dimensions_of_bonding": 3, "is_polar": false, "nearest_neighbours_Å": {"Ba–As": 3.25, "Ba–Cl": 3.35, "Ba–Sb": 3.35}, "neighbours": {"Ba1": "2 As at 3.28 Å, 3 Cl (1 at 3.35 and 2 at 3.43 Å) and 1 Sb at 3.37 Å", "Ba2": "1 As at 3.25 Å, 3 Cl (2 at 3.35 and 1 at 3.46 Å) and 2 Sb at 3.35 Å [BaAsCl₃, with angles of 89, 91, 93 and 180°]", "Sb": "6 Ba (4 at 3.35 and 2 at 3.37 Å) [octahedron, angles 84 to 96°]", "As": "6 Ba (2 at 3.25 and 4 at 3.28 Å)", "Cl1": "6 Ba (4 at 3.43 and 2 at 3.46 Å)", "Cl2": "6 Ba at 3.35 Å"}, "lowest_mixture_of_other_formulas": [{"formula": "Ba2AsCl", "space_group": "R-3m", "share_of_atoms": 0.5, "formation_energy_eV_per_atom": -2.033, "structure_is_by_analogy": true}, {"formula": "Ba5Sb3Cl", "space_group": "P6_3/mcm", "share_of_atoms": 0.375, "formation_energy_eV_per_atom": -1.661, "structure_is_by_analogy": true}, {"formula": "BaCl2", "space_group": "Pnma", "share_of_atoms": 0.125, "formation_energy_eV_per_atom": -3.03, "structure_is_from": "the Materials Project"}], "energy_above_that_mixture_meV_per_atom": 47}, "notes_on_the_results": {"notes": ["Through its 2 As and 3 Cl, Ba1 shares edges with 8 Ba, and corners with 9 Ba (Ba–As/Cl–Ba 87 to 180°). Through its 1 As and 3 Cl, Ba2 shares edges with 5 Ba, and corners with 10 Ba (Ba–As/Cl–Ba 87 to 180°). That count leaves out Sb.", "No moments survive from a start with parallel spins.", "The band gap is direct, at Γ. The conduction bands are as low at the zone-boundary point k = (0.5, 0.5, −0.5), to within 0.01 eV. Here k is in the reciprocal axes of the conventional cell."], "on_the_method": {"known_error": "On compounds with a large volume per atom in our tests, it missed measured formation enthalpies by 0.06 eV per atom and volumes by 1.7% on average. Its competing phases and elements may have used any of our builds. Put on one zero, their energies agreed within 0.13 meV per atom in nine of ten, but about one magnetic run in fifty ended in another state."}}, "run_times": {"relaxation_and_ground_state": ["The learned potential PET-MAD, first guess at the structure, which DFT may not use (8 atoms): 14 s on 4 vCPUs (AMD EPYC).", "r²SCAN+rVV10 single point, 2 runs (8 atoms): 17 s (24 k-points) and 24 s (32 k-points, spin-polarised) on 4 vCPUs (Intel Xeon).", "r²SCAN+rVV10 relaxation (8 atoms, 32 k-points, 6 steps): 42 s on 4 vCPUs (Intel Xeon).", "r²SCAN+rVV10 relaxation (8 atoms, 120 k-points, 4 steps): 23 s on 16 vCPUs (Intel Xeon).", "r²SCAN+rVV10 single point with band energies (8 atoms, 32 k-points, bands at 88 k-points): 9 s on 16 vCPUs (Intel Xeon).", "r²SCAN+rVV10 single point with band energies (8 atoms, 32 k-points, bands at 25 k-points): 20 s on 4 vCPUs (Intel Xeon).", "r²SCAN+rVV10+SOC single point with band energies (8 atoms, 24 k-points, bands at 12 k-points): 6 s on 16 vCPUs (AMD EPYC).", "Together these used 18 vCPU-minutes."]}}